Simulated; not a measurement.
{"formula": "Sr2Pt2Cd", "space_group": "Immm", "property": "orbital make-up of the electronic states", "method": {"name": "r²SCAN, with Löwdin's projections of the states", "program": "our DFT code", "known_error": "In our tests on 61 crystals, our DFT code and VASP agreed within 0.05 eV on a centre and 1 point on a share nine times in ten, but another choice of orbitals often changes a share by 10 to 60% of itself, and typically moves a centre by 0.1 eV, or by 0.3 for an early metal's d and 0.7 for a metal's p."}, "notes": ["Our DFT code projects the states on free atoms' orbitals, made orthogonal by Löwdin's method, and our own script averages over energy, so counts and shares are approximate.", "A shell's centre is the mean energy of the middle 80% of its filled states, over all its element's atoms, and its marks are the means around their 10% and 90% points. Its count includes its share of the bonds, so a formally empty shell has one too.", "In our tests against measurement (in arXiv:1505.05245 and arXiv:2007.11150), r²SCAN put the d states of Zn and Cd 1.6 to 3.2 eV too high.", "Energies are from the Fermi level, and states are counted down to −12 eV, or −17 for Cd 4d. A shell may have gaps between its marks, so its centre is a mean and needn't be a level. Weight in a distant band can pull a mark far out, and the centre too.", "Densities of states are of both spins, and are converged to about 5%, except beside narrow peaks and in dips. Those at the Fermi level are averaged over about 0.1 eV, so beside a steep edge they take in its tail.", "The empty d shell of Sr is projected on for the shares, and not for the counts.", "The d shell of Sr is wide enough to take in part of the neighbours' states, so its weight at the Fermi level can be too high.", "These states are calculated without spin–orbit coupling, which would split Pt 5d."], "caution": "Some of these results are doubtful; see the notes after them.", "structure": {"cell": {"a": 4.552, "b": 5.966, "c": 9.168}, "sites": [["Sr", "4i", 0, 0, 0.2996], ["Pt", "4g", 0, 0.2726, 0], ["Cd", "2b", 0, 0.5, 0.5]], "relaxed_in": "r²SCAN", "starting_structure": "a measured one from the Crystallography Open Database"}, "values": {"filled_shells": {"Pt 5d": {"electrons_per_atom": 9.4, "centre_eV": -2.94, "lower_mark_eV": -4.0, "upper_mark_eV": -1.8}, "Cd 4d": {"electrons_per_atom": 10.0, "centre_eV": -9.15, "lower_mark_eV": -9.2, "upper_mark_eV": -9.1}}, "states_at_the_fermi_level_per_eV_per_atom": 0.45, "mean_states_per_eV_per_atom_in_ranges_from_the_fermi_level": {"−1.5 to 0 eV": 0.34, "−0.3 to 0 eV": 0.4, "0 to 0.3 eV": 0.44, "0 to 1.5 eV": 0.56}, "shares_at_the_fermi_level_percent": {"Sr 4d": 39, "Pt 5d": 18, "Cd 4d": 1, "the rest": 43}, "states_at_the_fermi_level_per_eV_per_atom_of_its_element": {"Sr 4d": 0.44, "Pt 5d": 0.2, "Cd 4d": 0.011}}, "ground_state": {"method": "r²SCAN", "program": "our DFT code", "energy_above_hull_meV_per_atom": 1, "magnetic_order": "none"}, "notes_on_the_results": {"notes": ["Within 1.5 eV of the Fermi level the density of states, per eV and atom and averaged over about 0.1 eV, is highest (0.90) at the upper end of that range. Within 1.5 eV of the Fermi level it is lowest (0.29) at −1.10 eV.", "The rest of the states lies in shells that aren't named, such as most elements' outer s, or in no orbital, as between the atoms. At the Fermi level it is so large that the named shells are a poor description. Most metals' empty p shells aren't projected on, so their neighbours' counts and shares take in part of that weight."]}, "run_times": {"this_property": ["Our DFT code, r²SCAN single point with density of states, 2 runs (5 atoms, 10×10×10 k-mesh, 18×18×18 k-mesh for the density of states): 23 to 52 s each on 16 vCPUs.", "Of these, the runs added for the analysis of the shells (methods run: r²SCAN) used 6.1 vCPU-minutes.", "Of these, the runs added for the analysis of the Fermi level (methods run: r²SCAN) used 14 vCPU-minutes.", "A calculation may also rest on runs that weren't added for it."]}}